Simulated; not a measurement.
{"formula": "LaBiOS2", "space_group": "P4/nmm", "property": "Bader charges", "method": {"name": "r²SCAN+rVV10, with Bader's analysis of the density", "program": "our DFT code", "known_error": "In our tests on over 100 crystals, our DFT code's and VASP's mean charges of an element differed by 0.01 e in the median, and by about 0.3 e at most, in perchlorates, where our DFT code's match a calculation with all the electrons."}, "notes": ["Sites are numbered by element in the order of the structure's list, and are given only where an element's atoms differ by 0.05 e or more.", "A Bader charge is not an oxidation state: in a salt it's usually smaller, and in an alloy it also counts how the atoms share the space.", "Our own script averages the atoms' charges, and gives any maximum of the density on a bond between two like atoms of a non-metal or metalloid to those atoms.", "The values leave out spin–orbit coupling.", "The remaining notes are on the crystal's structure and ground state.", "The ground state's two gaps alone don't show whether spin–orbit coupling has inverted the bands.", "Without spin–orbit coupling, the gap in r²SCAN+rVV10 of a compound of Pb, Bi or Po can be far wider than the real one, as it is in PbTe and Bi₂Te₃.", "With spin–orbit coupling a gap in r²SCAN+rVV10 is usually too narrow, unless the bands are inverted, so it needn't be nearer the real one than the gap without."], "caution": "The crystal's structure or ground state is in some doubt; see the notes after the results.", "values": {"mean_charges_e": {"La": 2.08, "Bi": 1.33, "O": -1.33, "S": -1.04}, "charges_of_unlike_sites_e": {"S1": -0.99, "S2": -1.09}, "mean_basin_volumes_Å3": {"La": 19.4, "Bi": 23.1, "O": 12.6, "S": 29.2}}, "structure": {"origin_choice": 2, "cell": {"a": 4.031, "c": 13.976}, "sites": [["La", "2c", 0.25, 0.25, 0.0895], ["Bi", "2c", 0.25, 0.25, 0.6303], ["O", "2a", 0.75, 0.25, 0], ["S", "2c", 0.25, 0.25, 0.3902], ["S", "2c", 0.25, 0.25, 0.8084]], "relaxed_in": "r²SCAN+rVV10", "starting_structure": "a calculated one from the Materials Project"}, "ground_state": {"method": "r²SCAN+rVV10", "program": "our DFT code", "energy_above_hull_meV_per_atom": 0, "magnetic_order": "none"}, "notes_on_the_results": {"notes": ["The remaining notes are on the crystal's structure and ground state.", "Learned potentials relaxed some other structures of this formula and put them higher, and DFT didn't calculate them, so one may still be lower."]}, "run_times": {"this_property": ["Our DFT code, r²SCAN+rVV10 single point with Bader charges (10 atoms, 243 k-points): 20 s on 4 vCPUs (Intel Xeon)."]}}